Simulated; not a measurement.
{"formula": "KF", "space_group": "Fm-3m", "property": "the band gap in LAK, TASK, mTASK or HLE17, semilocal stand-ins for a hybrid", "method": {"name": "a meta-GGA made for gaps, starting from the crystal as relaxed in r²SCAN", "program": "VASP 6.6.1", "settings": {"functional": "TASK"}, "run_in": "TASK", "in_general": "Each meta-GGA is self-consistent on the ground state's structure and magnetic order, without spin–orbit coupling. In our tests against measured gaps, mean errors for s–p semiconductors and wide-gap insulators were: TASK +0.1 and −0.5 eV, mTASK +0.4 and +0.5, LAK −0.2 and −2.4, HLE17 −0.3 and −1.7, and r²SCAN −0.6 and −2.5. All were low for oxides with empty d shells, and TASK averaged −0.7 in oxides and fluorides. VASP gives the levels, and our own scripts find the band edges. Any check in GPAW calls Libxc through a wrapper of our own for LAK and HLE17, and makes some of its PAW files afresh."}, "structure": {"cell": {"a": 5.318}, "sites": [["K", "4a", 0, 0, 0], ["F", "4b", 0.5, 0.5, 0.5]], "relaxed_in": "r²SCAN", "starting_structure": "a measured one from the Crystallography Open Database"}, "values": {"band_gap_in_TASK_in_eV": 10.04, "excess_of_the_least_direct_gap_over_the_band_gap_in_TASK_in_eV": 0}, "notes_on_the_results": {"notes": ["Band gap in TASK, by VASP, on the structure that r²SCAN gave: 10.04 eV, direct, at Γ.", "Band gap in r²SCAN itself, by our DFT code in the ground state: 6.91 eV, direct, at Γ."]}, "run_times": {"this_calculation": ["VASP, TASK ground state and band-edge search (2 atoms, 6×6×6 k-mesh): 39 s on 16 vCPUs (AMD EPYC)."]}}